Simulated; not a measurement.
{"formula": "Ga2Al2As2O9", "space_group": "Pbam", "property": "point defect", "of": {"defect": "Se on As's site"}, "method": {"name": "r²SCAN supercell at one k-point, searched from several starting structures in PBEsol, relaxed in VASP, given its energies by single points in our DFT code, corrected for its size, and set against HSE06's band edges", "program": "VASP 6.6.1 for the supercells' structures, with our DFT code for their energies, our DFT code for the band edges and the permittivity, and pydefect 0.10.1 for the correction", "known_error": "Twenty donors' levels were 0.15 eV from measured ones on average, but the seven deeper than 0.1 eV were 0.4 off and the worst 1.4; formation energies were 0.5 eV off for Schottky and Frenkel pairs, nearly all in halides, and a like calculation of neutral oxygen vacancies was 0.8 eV off. All those tests but the oxygen vacancies' had VASP's energies for the supercells, and not our DFT code's. The cells weren't relaxed again in our DFT code, which would usually change the energies only slightly. A capture's relaxation and emission peak are more sensitive to that."}, "notes": ["Charges from +1 to −3 were calculated, in a supercell of 60 atoms whose images lie 9.6 Å apart. There, at one mean-value k-point, away from Γ, VASP relaxed 17 defect structures with PBEsol, and then, with r²SCAN, the best at each charge that the defect held. A relaxation stops, often at its first step in the second functional, once it is predicted to gain under 4 meV more in the first or 8 meV in the second, and that gain is counted. One that runs out of steps may have up to 50 meV left. The size correction (after Kumagai and Oba) uses a static permittivity of 10.0 to 11.3 by axis.", "The remaining notes are on the crystal's structure and ground state.", "The gap in r²SCAN is typically 20 to 30% too narrow, by our tests."], "caution": "Some of these results are doubtful; see the notes after them.", "structure": {"cell": {"a": 7.787, "b": 7.935, "c": 5.645}, "sites": [["Ga", "4g", 0.1559, 0.3376, 0], ["Al", "4e", 0, 0, 0.245], ["As", "4h", 0.1892, 0.6851, 0.5], ["O", "2c", 0, 0.5, 0], ["O", "4g", 0.1177, 0.8988, 0], ["O", "4h", 0.1354, 0.9082, 0.5], ["O", "8i", 0.1501, 0.1942, 0.2664]], "relaxed_in": "r²SCAN", "starting_structure": "a guess, made by putting other elements into another crystal's structure, and relaxing or resizing it with learned potentials"}, "values": {"host_band_gap_eV": 5.0, "stable_charges": [1, -1, -3], "transition_levels": [{"charges": "+1/-1", "above_valence_band_eV": 3.01, "below_conduction_band_eV": 1.99}, {"charges": "-1/-3", "above_valence_band_eV": 3.65, "below_conduction_band_eV": 1.34}], "formation_energy_with_fermi_level_at_valence_band_top_eV": {"+1": -0.67, "0": 2.45, "-1": 5.35, "-2": 9.39, "-3": null}, "formation_energy_with_fermi_level_in_mid_gap_eV": 1.83, "growth_for_these_energies": {"favours_the_defect": "most", "chemical_potentials_from_elements_at_0_K_eV": {"Se": 0.0, "As": -0.92}, "in_equilibrium_with": ["elemental Se", "solid Ga₂O₃ from the Materials Project", "solid Al₂O₃ from the Materials Project", "solid AlAsO₄ from the Materials Project"]}, "capture_of_a_carrier": {"charge_before": -1, "captures": "hole", "zero_phonon_line_eV": 2.9, "relaxation_energy_eV": 1.52, "mean_phonon_energy_meV": 41, "huang_rhys_factor": 37.4, "classical_barrier_to_nonradiative_capture_eV": 0.31, "emission_peak_if_radiative_eV": 1.37, "emission_width_at_300_K_eV": 0.72}}, "ground_state": {"method": "r²SCAN", "program": "our DFT code", "energy_above_hull_meV_per_atom": 0, "magnetic_order": "none"}, "notes_on_the_results": {"notes": ["Aligned by the mean electrostatic potential, HSE06's valence-band top lies 0.58 eV below r²SCAN's, and its conduction-band bottom 0.35 eV above r²SCAN's, whose gap is 4.07 eV with the supercell's settings. Unless it is said below, a deep level stays put while those edges move, so its depth changes by that edge's shift.", "The formation energies and levels are from single points in our DFT code with r²SCAN, at the same k-point, on the structures that VASP relaxed: the perfect cell's and the defect's at charges of +1, 0, −1, −2 and −3. The elements' energies are our DFT code's too, as the chemical potentials are. The structures, the spins, the orbitals that decide which states count and the relaxation that follows a capture are VASP's. So are r²SCAN's own gap and band edges above, and the energy by which the perfect crystal traps a carrier, which therefore compares only roughly with the energies here.", "The level (+1/−1) takes more than one electron at once (negative U), and there the charge 0 lies 0.11 eV higher. The level (−1/−3) takes more than one electron at once (negative U), and there the charge −2 lies 0.39 eV higher.", "At a charge of +1, it has 3 O at 1.75 Å, where As had 3 O at 1.82 Å. At a charge of −1, it has 2 O at 1.83 Å, where As had 3 O at 1.82 Å (of which 1 O is now 2.82 Å away), and lies 0.3 Å off the site, and one O atom has moved 0.9 Å away from the defect's site. At a charge of −3, it has 1 O at 1.90 Å, where As had 3 O at 1.82 Å (of which 2 O are now 3.03 to 3.39 Å away), and lies 1.3 Å off the site, and one O atom has moved 0.8 Å away from the defect's site.", "At a charge of −1 the defect can capture a hole from the valence-band top, which frees 2.90 eV. The atoms then move, by 4.0 amu^½ Å in mass-weighted distance, and give 1.52 eV to phonons, so the emission peaks at 1.37 eV. Of that relaxation, 0.40 eV is the correction for the cell's size, mostly for the ions' polarisation beyond it. The motion and its forces are only those within the cell. By the forces that set off that motion, the phonons' mean energy is 41 meV, and so the Huang–Rhys factor is 37. That makes the band 0.59 eV wide at half its height in the cold, and 0.72 eV at 300 K. The two states' parabolas cross 0.31 eV up, which is the classical barrier to capture without light. Any error in HSE06's gap passes into these energies. This capture is at the level (0/−1), 2.90 eV above the valence-band top and 2.10 eV below the conduction-band bottom. That isn't among the levels above, since the state at a charge of 0 misses being stable by 0.11 eV where it comes nearest. In that state, with one unpaired electron and 83% of the atoms' spin on one Se and one O, it has 2 O at 1.78 Å, where As had 3 O at 1.82 Å (of which 1 O is now 2.25 Å away). Stiff modes rule the phonons' mean energy, so the Huang–Rhys factor is a lower bound. The hole is taken from its band's edge, though by this method it first traps itself in this crystal, by 0.68 eV, which would lower the zero-phonon line by as much. In our tests in GaN, this method's emission peaks were 0.15 to 0.9 eV too low.", "O₂ is taken as no richer than at 1000 K and 1 bar, and all else is at 0 K. With the Fermi level less than 0.67 eV above the valence-band top, or near enough to the conduction-band bottom, its energy may be below zero, and if so it would form until it had pushed the Fermi level back.", "Only the nearest neighbours are listed, so longer bonds may be left out. HSE06 often makes so wide a gap too narrow, by a few tenths of an eV or, in the widest, by over 2 eV, so levels may lie further from one edge or both than is given, and one just inside the true gap may be missed. The edges' error also passes into the formation energies of charged states, and of those with a shallow or localised carrier.", "At one or more charges, the potentials at the distant atoms, on which the correction for the supercell's size is aligned, disagree among themselves. So that correction is unusually uncertain there, and the values that it's likeliest to spoil aren't given."]}, "run_times": {"this_property": ["Our DFT code, r²SCAN single point (30 atoms, 24 k-points): 20 s on 4 vCPUs (Intel Xeon).", "Our DFT code, HSE06 single point with band energies (30 atoms, 16 k-points, bands at 2 k-points): 2.4 min on 16 vCPUs (Intel Xeon).", "Our DFT code, r²SCAN single point with band energies (30 atoms, 54 k-points, bands at 4 k-points): 34 s on 4 vCPUs (Intel Xeon).", "Our DFT code, r²SCAN DFPT Γ-point phonons, permittivity and Born charges with their ground state (30 atoms, 24 k-points, further k-points of its own for the field's response): 80 s on 16 vCPUs (Intel Xeon).", "pydefect, finite-size charge corrections, 19 runs: 2 to 3 s each on 4 vCPUs, summing to 44 s.", "Our DFT code, r²SCAN single point, 6 runs (60 atoms, 1 k-point): from 15 s to 35 s (spin-polarised) on 4 vCPUs (Intel Xeon), summing to 2.6 min.", "Its runs, timed or not, include those on the perfect crystal, and any on an element, but not those behind its hull of competing phases."]}}